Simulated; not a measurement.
{"formula": "La3Te4", "space_group": "I-43d", "property": "relaxed structure and ground state", "method": {"name": "optB88-vdW", "program": "VASP 6.6.1", "in_general": "The crystal is relaxed with density functional theory in VASP, a plane-wave PAW code, using optB88-vdW, a nonlocal van der Waals functional, with spin. DFT starts from a learned potential's guess (PET-MAD or PET-OMat) where that lies near the starting structure, and from the starting structure too where the guess goes far. A few collinear magnetic orders are tried wherever a moment survives, and the relaxation keeps the starting symmetry unless such an order lowers it. All this is at 0 K, for perfectly ordered crystals, without zero-point energy, spin–orbit coupling or a Hubbard U. VASP gives the energies, forces and stresses, and our own optimiser moves the atoms and the cell, with the stress corrected for the finite cutoff."}, "values": {"volume_Å3_per_atom": 32.53, "density_g_per_cm3": 6.76, "formation_energy_eV_per_atom": -1.659, "band_gap_eV": 0.0, "magnetic_order": "none"}, "structure": {"cell": {"a": 9.694}, "sites": [["La", "12a", 0.375, 0, 0.25], ["Te", "16c", 0.0755, 0.0755, 0.0755]], "relaxed_in": "optB88-vdW", "starting_structure": "a measured one from the Crystallography Open Database", "before_relaxation": {"space_group": "I-43d", "cell": {"a": 9.619}, "sites": [["La", "12a", 0.375, 0, 0.25], ["Te", "16c", 0.083, 0.083, 0.083]]}}, "measured": ["Measured at an unlisted temperature: a = 9.619 Å (Inorganic Materials (USSR) 1, 943, 1965; COD 1537887). The relaxed volume is 2.4% larger. In the measured cell, the relaxed fractional coordinates put every atom within 0.13 Å of its measured place."], "notes_on_the_results": {"notes": ["Relaxed La₃Te₄: space group I-43d, 14 atoms in the primitive cell, 32.53 Å³ per atom, 6.76 g/cm³", "Neighbours: La has 8 Te (4 at 3.27 and 4 at 3.44 Å). Te has 6 La (3 at 3.27 and 3 at 3.44 Å).", "DFT ends in this structure both from the starting structure and from a learned potential's guess.", "Formation energy: −1.659 eV per atom, from double hcp La (space group P6_3/mmc) and trigonal Te (space group P3_121).", "Magnetism: no moments. No lower state came from starting with parallel spins.", "Band gap (optB88-vdW): none, so it is a metal. The density of states at the Fermi level, averaged over about 0.1 eV, is 1.06 per eV per atom."]}, "run_times": {"this_calculation": ["VASP, optB88-vdW single point, 5 runs (14 atoms): from 67 s (3×3×3 k-mesh, spin-polarised, light settings) to 2.0 min (4×4×4 k-mesh, spin-polarised, light settings) on 16 vCPUs, summing to 6.9 min.", "The learned potential PET-OMat, finite-difference Hessian to precondition DFT's relaxation, 2 runs (14 atoms): 8 to 9 s each on 4 vCPUs (Intel Xeon).", "VASP, optB88-vdW relaxation, 2 runs (14 atoms, 4 steps): 3.5 min (3×3×3 k-mesh) and 6.3 min (4×4×4 k-mesh) on 16 vCPUs (AMD EPYC).", "VASP, optB88-vdW single point with band energies (14 atoms, 5×5×5 k-mesh, bands at 32 k-points): 12 min on 16 vCPUs (Intel Xeon).", "Together these used 7.8 vCPU-hours."]}}